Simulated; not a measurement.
{"formula": "YbMgSn", "space_group": "P-62m", "property": "optical response and colour of a metal", "method": {"name": "r²SCAN", "program": "dft", "known_error": "In our tests on 21 metals, its reflectance near 633 nm missed the measured one by 4 percentage points in the median, but by 19 to 28 in copper, TiN and AuAl₂, and in an earlier test by 38 in VN."}, "notes": ["The spectrum is that of independent particles, without local fields or spin–orbit coupling. The free electrons' damping isn't calculated, but taken as 0.1 eV. The transitions between bands are smeared by 0.1 eV, and their lifetimes, which would smooth peaks and dips, are left out.", "A reflectance is a flat surface's at normal incidence, and the colour is that of its mirror reflection in daylight. They and ε are means over polarisations. The film is free-standing and has that mean ε, and the sunlight is AM1.5G. The sphere is far smaller than the wavelength, and a value for a range is a mean over photon energy. The dip is the lowest clear local minimum from 390 to 750 nm, and its place is only rough.", "Correlation, which makes the electrons of a narrow f band heavier, is left out, so the real plasma energies are probably lower. r²SCAN misplaces the f levels of Yb, so the transitions from or to them are unreliable.", "The remaining notes are on the crystal's structure and ground state.", "r²SCAN binds trivalent Yb too weakly, by about 0.6 eV for each Yb atom beyond its usual error, and divalent YbCl₂ by 0.4, in our tests against measurement. It also puts Yb's filled 4f levels too high, which narrows the gap of a compound of divalent Yb or closes it."], "caution": "Some of these results are doubtful; see the notes after them.", "values": {"unscreened_plasma_energy_of_free_electrons_eV": null, "polarisation_of_plasmon_and_onset": "none, as they are those of the mean ε", "lowest_plasmon_eV": null, "interband_onset_eV": null, "reflectance_percent": {"450 nm": 60, "550 nm": 59, "633 nm": 57, "650 nm": 56}, "permittivity_at_633_nm": {"ε1": 16, "ε2": 32}, "dip_in_reflectance": {"wavelength_nm": 390, "reflectance_percent": 55}, "interband_ε2": {"0.5 eV": 34, "0.75 eV": 24, "1 eV": 17, "1.25 eV": 10, "1.5 eV": 11, "2 eV": 33, "3 eV": 15, "5 eV": 5.0}, "colour_CIELAB": {"L*": 81, "a*": 0, "b*": -1, "C*": 1}, "sunlight_absorbed_by_an_opaque_piece_percent": 48, "daylight_through_a_10_nm_film_percent": 14, "width_of_hyperbolic_range_eV": 0.0, "absorption_of_a_small_sphere_in_water_um2_per_um3": {"400 to 700 nm": 11, "700 to 1350 nm": 3.1}, "mean_interband_ε2_from_800_to_2500_nm": 18}, "structure": {"cell": {"a": 7.587, "c": 4.664}, "sites": [["Yb", "3f", 0.4259, 0, 0], ["Mg", "3g", 0.754, 0, 0.5], ["Sn", "1a", 0, 0, 0], ["Sn", "2d", "1/3", "2/3", 0.5]], "relaxed_in": "r²SCAN", "starting_structure": "a calculated one from the Materials Project"}, "ground_state": {"method": "r²SCAN", "program": "dft", "energy_above_hull_meV_per_atom": 0, "magnetic_order": "none"}, "notes_on_the_results": {"notes": ["In this method it is a semimetal, whose few free carriers depend on how the Fermi level is smeared. Their plasma energy comes out about 1.0 eV (0.8 across c and 1.3 along c), which is too rough to count as a value, and the plasmon gets none either.", "Up to 8 eV, the mean ε₂ of the transitions between bands has local peaks of 36 at 0.6 eV and 33 at 2.0 eV. It is already over 1 at 0.3 eV, the lowest energy that is looked at, so no onset is given.", "At 633 nm, depending on the polarisation, it reflects 59% across c and 54% along c, a contrast of 5 points.", "The absorption of a small sphere of it in water has no strong, clear peak between 0.5 and 5 eV, but rises to 107 μm² per μm³ by 5 eV. The sphere's plasmon needs ε₁ near −3.5 and a small ε₂.", "From 2.25 eV to 2.50 eV, ε₁ is negative for one polarisation and positive for another, and that is the widest of several such stretches. But to count as hyperbolic it has to be larger in size than ε₂ in both, and no such range is 0.05 eV wide. Within that stretch it comes nearest at 2.36 eV, where ε is −0.94 + 26i across c and 3.5 + 26i along c.", "The remaining notes are on the crystal's structure and ground state.", "Learned potentials relaxed some other structures of this formula and put them higher, and DFT didn't calculate them, so one may still be lower.", "The ground state's bands, in r²SCAN, touch or overlap only slightly, and that functional can close a real gap.", "Spin–orbit coupling takes the ground state's density of states at the Fermi level from 0.16 to 2.01 per eV per atom. So large a change may come from a sharp peak, and is then unreliable."]}, "run_times": {"this_property": ["r²SCAN single point with independent-particle optics (9 atoms, 360 k-points, 80 empty bands): 54 min on 4 vCPUs (AMD EPYC)."]}}